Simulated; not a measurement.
{"formula": "BaBeNpS4", "space_group": "P2_1/m", "property": "refractive index and optical absorption", "method": {"name": "r²SCAN by independent particles, moved to HSE06's gap, without excitons, local fields, phonons or spin–orbit coupling", "program": "dft", "known_error": "We have no test on magnets, and in our tests on 54 other crystals with direct gaps over 1.2 eV, it missed the refractive index measured below the gap by 3% on average."}, "notes": ["Spin–orbit coupling, which is left out, splits a partly filled f shell, and may change the gap and this spectrum markedly.", "The onsets share the error of HSE06's gap. We have no test on such magnets, and in our tests on four magnetic dioxides of actinides HSE06 missed the measured gap by 0.3 eV on average.", "The remaining notes are on the crystal's structure and ground state.", "A partly filled 5f shell has several states in r²SCAN, and a calculation can end in one that is up to 0.1 eV per atom above the lowest, with another gap and another ranking of the magnetic orders.", "The ground state's moments on neptunium are the spins alone, without the orbital moments that spin–orbit coupling brings. The real moments on neptunium, and their order, may be quite different, or they may vanish.", "r²SCAN puts the filled 5f levels of neptunium too high and the empty ones too low, so the real gap may be much wider than r²SCAN's.", "r²SCAN can choose the wrong magnetic order, or give one to a crystal that really has none."], "caution": "Some of these results are doubtful; see the notes after them.", "structure": {"cell": {"a": 6.213, "b": 6.404, "c": 8.466, "beta": 108.72}, "sites": [["Ba", "2e", 0.2383, 0.25, 0.4354], ["Be", "2e", 0.7189, 0.25, 0.8231], ["Np", "2e", 0.2679, 0.25, 0.9441], ["S", "2e", 0.9029, 0.25, 0.653], ["S", "2e", 0.9262, 0.25, 0.0711], ["S", "4f", 0.493, 0.5024, 0.784]], "relaxed_in": "r²SCAN", "starting_structure": "a calculated one from the Alexandria database"}, "values": {"refractive_index_at_long_wavelengths": 2.67, "electronic_permittivity": 7.1, "refractive_index_at_589_nm": 2.77, "refractive_index_at_589_nm_by_polarisation": {"at 5° from c": 2.5, "along b": 2.75, "nearly perpendicular to the bc plane": 3.03}, "birefringence_at_long_wavelengths": 0.258, "birefringence_at_589_nm": 0.528, "abbe_number": null, "onset_of_direct_absorption_at_1_per_μm_eV": 1.38, "onset_above_band_gap_eV": 0.02, "onset_of_direct_absorption_at_10_per_μm_eV": 1.65, "direct_absorption_at_589_nm_per_μm": 9.7, "efficiency_of_an_ideal_solar_cell_0.5_μm_thick_by_direct_absorption_percent": 32.8}, "ground_state": {"method": "r²SCAN", "program": "dft", "energy_above_hull_meV_per_atom": 74, "magnetic_order": "ferromagnetic", "kind_of_order_is_decided_in_this_method": false}, "notes_on_the_results": {"notes": ["Every transition is moved up by 0.77 eV, which makes the least direct gap 1.35 eV, as in HSE06. That is also its band gap.", "The transition across r²SCAN's least direct gap, at Γ, is weak: its Kane energy 2|p|²/m is 0.26 eV, as a mean over polarisations. The first transition at that point whose mean Kane energy is 1 eV or more lies 2.84 eV higher.", "Some polarisation reaches 1 per μm at 1.35 eV, and at 1.64 eV all of them do, a spread of 0.29 eV. The first polarisation lies at 8° from a and the last at 29° from c, 88° apart.", "Up to 8 eV, the mean ε₂, smoothed by 0.1 eV, has a peak of 3.3 at 1.7 eV.", "Light of 589 nm lies above the direct gap, so the index there is the real part of a complex one, which we haven't tested and which can change fast with the wavelength. The mean index doesn't rise from 656 nm to 486, where it is 2.68 and 2.64, so it has no Abbe number.", "Sunlight (AM1.5G) offers 34.6 mA/cm² above the band gap of 1.35 eV, of which a film 500 nm thick on a mirror, with no reflection at its front, absorbs 33.8. With only the radiative loss of a perfect absorber with that gap, a film's efficiency would be 32.8%. That is as uncertain as the absorption near the edge.", "The shift exceeds the gap that it corrects, so the strength of the absorption near the edge is uncertain. Where that absorption is strong, the index is uncertain too, even at long wavelengths. In a magnet one shift for all transitions is crude, and those within an ion's own shell, which colour many such crystals, are missing. With Np, spin–orbit coupling could lower the edge by anything from almost nothing to about 1.2 eV, and no value from this spectrum is corrected for that. If p, d or f levels of Np form a band edge, spin–orbit coupling mixes them, which can brighten a weak or forbidden transition, though not one that parity forbids, and can shrink the spread between polarisations. r²SCAN misplaces the f levels of Np, so the transitions from or to them are unreliable.", "The remaining notes are on the crystal's structure and ground state.", "The magnetic order is undecided, since the states that were compared may fill their orbitals differently."]}, "run_times": {"this_property": ["HSE06 single point with band energies, with its SCF unconverged, 2 runs (14 atoms, 24 k-points, bands at 6 k-points, spin-polarised): 2.0 to 2.5 min each on 16 vCPUs (Intel Xeon).", "PBEsol+U single point, 2 runs (14 atoms, 12 k-points, spin-polarised): 12 s to 2.3 min each on 4 vCPUs (Intel Xeon).", "PBEsol+U search for the lowest filling of the orbitals (14 atoms, 12 k-points, spin-polarised, light settings): 3.1 min on 4 vCPUs (Intel Xeon).", "HSE06 single point with band energies (14 atoms, 24 k-points, bands at 6 k-points, spin-polarised): 9.1 min on 16 vCPUs (Intel Xeon).", "r²SCAN single point with independent-particle optics, 2 runs (14 atoms, 120 k-points, spin-polarised): 4.1 min (1 k-point for the optics, 55 empty bands) and 6.9 min (94 empty bands, k·p interpolation between the k-points) on 16 vCPUs.", "Together these used 6.9 vCPU-hours."]}}